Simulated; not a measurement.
{"material": "amorphous Ge₃₀Te₄₃Se₂₇", "nominal_atomic_percent": {"Ge": 30.0, "Se": 27.0, "Te": 43.0}, "how_its_cells_were_made": "A learned potential (a NEP) cooled 6 melts of about 100 atoms (starting temperature 1200 K) at 0.7 K/ps, under 0.3 GPa, and another, PET-MAD, annealed them. VASP, in r²SCAN+rVV10 without spin, then relaxed each glass's atoms and volume at 0 K. The melts were cooled under a load, which was chosen to bring six trial glasses near their measured densities. So fast a quench leaves more disorder than a real glass has, and the composition may really crystallise or unmix.", "cells": 6, "density": {"method": "The volume that VASP's r²SCAN+rVV10 gave after the learned potential's quench.", "known_error": "It was about 4% under the measured density in 32 chalcogenide glasses and films.", "g_per_cm3": 4.97}, "thermal_conductivity": {"method": "Calculated by the harmonic theory of Allen and Feldman, in r²SCAN+rVV10 without spin, by our plane-wave PAW DFT code. That relaxed each cell's atoms again at its volume, to 0.003 eV/Å, and found its force constants by perturbation theory, at 300 eV and Γ. They were interpolated to 4×4×4 wavevectors, with the long-ranged forces of the Born charges. Those forces are left out in cells 1 and 2, where the filled and empty levels at that k-point, which may be a defect's, lie within 0.5 eV, and the levels there are smeared by 0.05 eV. A mode's diffusivity sums its couplings to the others by the heat flux, and we gave that sum's delta function a Gaussian's standard deviation of 0.32 to 0.33 meV, which is four spacings of the lower half of the modes. The modes have Bose–Einstein statistics, and the structure is frozen at every temperature. Anharmonicity, the long free paths of sound waves, any electrons' heat and a film's interfaces are left out.", "known_error": "It usually reads low, and it failed its check on changes. For about 35 chalcogenide glasses and films at room temperature, it gave a median of about 0.75 of the measured value, and 0.6 to 1.15 for eight in ten. Most bulk selenides read about 0.7, as did Ge₂Sb₂Te₅, the best-measured film, while one laboratory's films and two Te-rich glasses mostly read high. It followed the changes among bulk Ge–Ga–Se glasses, but among like tellurides it did worse than assuming none. Other temperatures are unchecked, and many such glasses soften or crystallise below 600 K.", "numerical_tests": "In tests on about ten chalcogenide cells, another k-point moved the value at 300 K by up to 4%, and the recommended 500 eV by about 1% at most. Leaving out the Born charges' forces lowered it by 2 to 6%. VASP's force constants, with our own sum, gave 7% more in one cell. Twice the atoms moved GeSe₂'s by −1 ± 3%.", "cautions": ["Some of these results are doubtful; see the notes after them."], "at_300_k_w_per_m_k": 0.13, "its_standard_error_over_the_cells": 0.002, "by_cell_at_300_k_w_per_m_k": {"1": 0.132, "2": 0.136, "3": 0.132, "4": 0.122, "5": 0.127, "6": 0.132}, "thermal_diffusivity_at_300_k_mm2_per_s": 0.107, "by_temperature_w_per_m_k": {"100 K": 0.122, "150 K": 0.127, "200 K": 0.129, "250 K": 0.13, "300 K": 0.13, "400 K": 0.131, "500 K": 0.131, "600 K": 0.131}, "notes_on_the_results": {"cautions": ["In cell 6, some interpolated modes away from Γ are imaginary, and are left out."]}}, "minimum_thermal_conductivity": {"method": "Cahill and Pohl's formula, for comparison, with the speeds of sound from Voigt's averages of VASP's r²SCAN+rVV10 elastic constants. For those a learned potential proposed how the ions follow a strain.", "known_error": "It reads high. For about 35 chalcogenides, the value at 300 K was a median 1.3 times the measured one, and 1.1 to 2.1 for eight in ten. Such cells' Young's moduli average about 14% under the measured ones, so the speeds are probably a little low.", "longitudinal_and_transverse_speeds_km_per_s": [2.22, 1.23], "at_300_k_w_per_m_k": 0.25, "at_high_temperature_w_per_m_k": 0.25}, "thermodynamics": {"method": "Our harmonic sums over the same r²SCAN+rVV10 modes of our DFT code, at constant volume.", "known_error": "They weren't checked against measurements. They leave out anharmonicity, expansion, the glass transition and the configurational entropy.", "heat_capacity_j_per_g_k": {"100 K": 0.19, "150 K": 0.219, "200 K": 0.233, "250 K": 0.24, "300 K": 0.244, "400 K": 0.249, "500 K": 0.251, "600 K": 0.252}, "vibrational_entropy_at_300_k_j_per_k_and_mole_of_atoms": 44.5, "zero_point_energy_mev_per_atom": 23.3}, "vibrations": {"method": "Our sums over the same harmonic r²SCAN+rVV10 modes and Allen–Feldman diffusivities of our DFT code, with the cells pooled. A participation ratio is 1 where all atoms share a mode's energy equally.", "known_error": "They weren't checked against measurements. In four cells of various glasses, VASP's wavenumbers agreed within about 5 cm⁻¹ (root mean square). So small a cell describes the lowest band poorly, and overstates a localised mode's participation ratio.", "columns": ["per cent of the modes", "their mean diffusivity in mm²/s", "per cent of the conductivity at 300 K", "their mean participation ratio at Γ", "per cent of the infrared intensity at Γ, by the Born charges of cells 3, 4, 5 and 6"], "by_wavenumber_per_cm": {"0 to 20": [2.9, 0.46, 12.8, 0.34, 0.6], "20 to 40": [10.1, 0.271, 26.5, 0.43, 2.2], "40 to 60": [13.1, 0.191, 24.3, 0.43, 4.4], "60 to 80": [13.9, 0.135, 18.1, 0.44, 5.8], "80 to 100": [11.0, 0.088, 9.3, 0.37, 6.9], "100 to 120": [5.7, 0.05, 2.7, 0.25, 4.7], "120 to 140": [4.8, 0.026, 1.2, 0.14, 5.1], "140 to 160": [5.8, 0.021, 1.1, 0.13, 5.8], "160 to 180": [5.7, 0.017, 0.9, 0.12, 5.6], "180 to 200": [3.6, 0.011, 0.4, 0.08, 7.2], "200 to 220": [5.3, 0.015, 0.7, 0.09, 10.0], "220 to 240": [5.8, 0.016, 0.8, 0.09, 12.3], "240 to 260": [4.6, 0.018, 0.7, 0.1, 15.9], "260 to 280": [3.8, 0.009, 0.3, 0.08, 7.0], "280 to 300": [3.2, 0.008, 0.2, 0.07, 5.1], "300 to 320": [0.8, 0.002, 0.0, 0.05, 1.4]}}, "dielectric_response": {"method": "Perturbation theory in r²SCAN+rVV10 by our DFT code, on one shifted k-point, with the ions' part from the harmonic modes at Γ. One soft mode can dominate that part in a cell, so these are medians over cells 3, 4, 5 and 6.", "known_error": "These weren't checked against measurements, and defect levels in a quenched cell's gap can inflate them. In 99 chalcogenide cells the electronic constant was a median 6% above that of a method in VASP, and the static one 9%. In cells 3, 4, 5 and 6, the program warned that the k-points may be too few for this response.", "electronic_dielectric_constant": 11.7, "static_dielectric_constant": 22.7, "mean_born_charges_e": {"Ge": 2.25, "Se": -1.57, "Te": -0.59}}, "run_times": ["r²SCAN+rVV10 relaxation, perturbation theory and Allen–Feldman sums in our DFT code, 2 runs (100 atoms): 1,024 to 2,547 s each on 16 vCPUs (AMD EPYC).", "r²SCAN+rVV10 relaxation, perturbation theory with a field and Allen–Feldman sums in our DFT code, 4 runs (100 atoms): 2,606 to 3,307 s each on 16 vCPUs (AMD EPYC)."]}